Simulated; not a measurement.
{"formula": "SrCa2MoO6", "space_group": "P2_1/c", "property": "electric field gradients and quadrupole couplings", "method": {"name": "r²SCAN", "program": "dft", "known_error": "In our tests on 74 crystals, 83 quadrupole couplings of various elements lay typically 10% from the measured ones, and within 25% four times in five, though small ones can be far off."}, "notes": ["The gradients are for atoms at rest. Vzz is the tensor's principal value of largest size. A coupling is the size of eQVzz/h, for the isotope's tabulated quadrupole moment Q (Stone, IAEA, INDC(NDS)-0833, 2021). A site's number counts its element's sites in the structure's order.", "The remaining notes are on the crystal's structure and ground state.", "The gap in r²SCAN is typically 20 to 30% too narrow, by our tests."], "caution": "Some of these results are doubtful; see the notes after them.", "values": {"sites": {"Sr": {"Vzz_1e21_V_per_m2": -9.32, "asymmetry": 0.45, "isotope": "87Sr", "quadrupole_coupling_size_MHz": 68.7, "highest_NQR_line_MHz": 11.3}, "Ca": {"Vzz_1e21_V_per_m2": -3.19, "asymmetry": 0.9, "isotope": "43Ca", "quadrupole_coupling_size_MHz": 3.14, "highest_NQR_line_MHz": 0.615}, "Mo": {"Vzz_1e21_V_per_m2": -4.53, "asymmetry": 0.51, "isotope": "95Mo", "quadrupole_coupling_size_MHz": 2.41, "highest_NQR_line_MHz": 0.691}, "O1": {"Vzz_1e21_V_per_m2": 1.41, "asymmetry": 0.6, "Vzz_axis": "at 77° to its shortest bond (to Mo)", "isotope": "17O", "quadrupole_coupling_size_MHz": 0.874, "highest_NQR_line_MHz": 0.247}, "O2": {"Vzz_1e21_V_per_m2": -1.6, "asymmetry": 0.5, "Vzz_axis": "at 90° to its shortest bond (to Mo)", "isotope": "17O", "quadrupole_coupling_size_MHz": 0.988, "highest_NQR_line_MHz": 0.284}, "O3": {"Vzz_1e21_V_per_m2": 0.98, "asymmetry": 0.33, "Vzz_axis": "towards a neighbouring Mo", "isotope": "17O", "quadrupole_coupling_size_MHz": 0.606, "highest_NQR_line_MHz": 0.178}}}, "structure": {"cell": {"a": 5.567, "b": 6.001, "c": 9.801, "beta": 123.67}, "sites": [["Sr", "2a", 0, 0, 0], ["Ca", "4e", 0.2177, 0.05, 0.7287], ["Mo", "2d", 0.5, 0, 0.5], ["O", "4e", 0.1728, 0.1587, 0.4628], ["O", "4e", 0.2546, 0.7384, 0.4053], ["O", "4e", 0.41, 0.0877, 0.2866]], "relaxed_in": "r²SCAN", "starting_structure": "a calculated one from the Alexandria database"}, "ground_state": {"method": "r²SCAN", "program": "dft", "energy_above_hull_meV_per_atom": 84, "magnetic_order": "none"}, "notes_on_the_results": {"notes": ["By Löwdin's projections, O1's p orbital along the axis of Vzz holds 1.64 electrons, and the two across it 1.65 each on average; O2's p orbital along the axis of Vzz holds 1.67 electrons, and the two across it 1.64 each on average; O3's p orbital along the axis of Vzz holds 1.63 electrons, and the two across it 1.66 each on average. These counts move charge from anions to cations, so they compare only between sites with like neighbours, and to about 0.03 electron. In our tests an imbalance of under 0.2 electron followed the gradient poorly.", "Where the asymmetry is near 1, Vzz's sign and axis say little."]}, "run_times": {"this_property": ["r²SCAN single point with electric field gradients (20 atoms, 140 k-points): 9 s on 16 vCPUs (AMD EPYC).", "r²SCAN single point (20 atoms, 140 k-points): 10 s on 16 vCPUs (AMD EPYC).", "Together these used 5.1 vCPU-minutes."]}}